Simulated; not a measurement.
{"formula": "SrCdCoF6", "space_group": "P-31c", "property": "magnetic ground state among collinear orders", "method": {"name": "r²SCAN+U (U = 2.3 eV on Co)", "program": "dft", "known_error": "On oxides and halides with a U in our tests, it told rightly whether a magnet has a net moment or is an antiferromagnet in 158 of 184, missed measured ordered moments by 0.3 μB on average, and gave an order to 10 of 11 that really have none. Its competing phases and elements may have used any of our builds. Put on one zero, their energies agreed within 0.13 meV per atom in nine of ten, but about one magnetic run in fifty ended in another state."}, "notes": ["The moments are spins alone, and a site's is that within a sphere whose radius is about 0.4 of its atom's shortest bond.", "This is the lowest state found from seven collinear starts.", "In our tests on five chlorides and bromides, the gap in r²SCAN with a U was up to 1.5 eV too narrow. We have tested no fluoride, whose gap may be several eV too narrow."], "caution": "Some of these results are doubtful; see the notes after them.", "structure": {"cell": {"a": 5.61, "c": 10.178}, "sites": [["Sr", "2b", 0, 0, 0], ["Cd", "2c", "1/3", "2/3", 0.25], ["Co", "2d", "2/3", "1/3", 0.25], ["F", "12i", 0.0243, 0.3645, 0.6398]], "relaxed_in": "r²SCAN+U (U = 2.3 eV on Co)", "starting_structure": "a calculated one from the Alexandria database"}, "values": {"magnetic_order": "ferromagnetic", "kind_of_order_is_decided_in_this_method": false, "net_moment_μB_per_formula_unit": 3.0, "magnetisation_T": 0.25, "site_moments_μB": {"Co": 2.65}}, "ground_state": {"method": "r²SCAN+U", "program": "dft", "energy_above_hull_meV_per_atom": 54}, "notes_on_the_results": {"notes": ["The lowest orders that were compared lie within 1 meV per magnetic atom of each other, so in this method the crystal would order only below about 10 K, if at all, unless other pairs of spins couple more strongly.", "The magnetic order is undecided, since the lowest states are too close to rank with confidence. One of them has opposed spins and no net moment, and the values are for another.", "The electrons with a U may settle in several states, and this is the lowest that a search found in this cell."]}}